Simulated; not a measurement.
{"formula": "Ba2B2O5", "space_group": "Immm", "property": "electric field gradients and quadrupole couplings", "method": {"name": "r²SCAN", "program": "dft", "known_error": "In our tests on 74 crystals, 83 quadrupole couplings of various elements lay typically 10% from the measured ones, and within 25% four times in five, though small ones can be far off."}, "notes": ["The gradients are for atoms at rest. Vzz is the tensor's principal value of largest size. A coupling is the size of eQVzz/h, for the isotope's tabulated quadrupole moment Q (Stone, IAEA, INDC(NDS)-0833, 2021). A site's number counts its element's sites in the structure's order.", "The remaining notes are on the crystal's structure and ground state.", "The gap in r²SCAN is typically 20 to 30% too narrow, by our tests."], "caution": "Some of these results are doubtful; see the notes after them.", "values": {"sites": {"Ba": {"Vzz_1e21_V_per_m2": 16.6, "asymmetry": 0.32, "isotope": "137Ba", "quadrupole_coupling_size_MHz": 94.8, "highest_NQR_line_MHz": 48.2}, "B": {"Vzz_1e21_V_per_m2": 2.51, "asymmetry": 0.46, "Vzz_axis": "along a", "isotope": "11B", "quadrupole_coupling_size_MHz": 2.47, "highest_NQR_line_MHz": 1.28}, "O1": {"Vzz_1e21_V_per_m2": -11.9, "asymmetry": 0.94, "isotope": "17O", "quadrupole_coupling_size_MHz": 7.38, "highest_NQR_line_MHz": 1.97}, "O2": {"Vzz_1e21_V_per_m2": -5.73, "asymmetry": 0.65, "isotope": "17O", "quadrupole_coupling_size_MHz": 3.55, "highest_NQR_line_MHz": 0.995}}}, "structure": {"cell": {"a": 4.106, "b": 5.787, "c": 13.573}, "sites": [["Ba", "4i", 0, 0, 0.331], ["B", "4i", 0, 0, 0.1021], ["O", "2a", 0, 0, 0], ["O", "8l", 0, 0.2058, 0.1522]], "relaxed_in": "r²SCAN", "starting_structure": "a calculated one from the Alexandria database"}, "ground_state": {"method": "r²SCAN", "program": "dft", "energy_above_hull_meV_per_atom": 87, "magnetic_order": "none"}, "notes_on_the_results": {"notes": ["By Löwdin's projections, B's p orbital along the axis of Vzz holds 0.55 electrons, and the two across it 0.64 each on average. These counts move charge from anions to cations, so they compare only between sites with like neighbours, and to about 0.03 electron. In our tests an imbalance of under 0.2 electron followed the gradient poorly.", "Where the asymmetry is near 1, Vzz's sign and axis say little.", "The remaining notes are on the crystal's structure and ground state.", "Another structure of this formula, one from the Materials Project in space group P2_1/c, lies 83 meV per atom below the crystal."]}, "run_times": {"this_property": ["r²SCAN single point with electric field gradients (9 atoms, 240 k-points): 14 s on 4 vCPUs (Intel Xeon).", "r²SCAN single point (9 atoms, 240 k-points): 14 s on 4 vCPUs (Intel Xeon).", "Together these used 1.9 vCPU-minutes."]}}